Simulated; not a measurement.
{"formula": "ScCrBr6", "space_group": "P-31c", "property": "effective masses", "method": {"name": "r²SCAN+U+rVV10 without spin–orbit coupling or phonons, as the bare bands' conductivity masses, averaged over each edge's carriers at 300 K", "program": "The DFT code and BoltzTraP2 26.3.1"}, "notes": ["A carrier's mass is the harmonic mean over directions.", "The distance to the next band is the least at one k-point, among the states within 0.1 eV of the edge.", "Spin–orbit coupling splits a degenerate valence top, and can make the holes' density-of-states mass lighter.", "The moments are held in their order, which a real crystal may have lost at 300 K. Another order, even of nearly the same energy, can halve or double a heavy mass.", "Values are capped at 50 mₑ. A heavier mass is only rough, and the interpolation's noise can make it far too light.", "These masses can depend strongly on the U, and with the same U two codes differed by a quarter in one of our tests. Real carriers in such a crystal may hop as small polarons, which are left out.", "Coordinates of k are in the reciprocal axes of the conventional cell.", "The remaining notes are on the crystal's structure and ground state.", "In our tests on five chlorides and bromides, the gap in r²SCAN with a U was up to 1.5 eV too narrow.", "r²SCAN+U+rVV10 can choose the wrong magnetic order, or give one to a crystal that really has none."], "caution": "Some of these results are doubtful; see the notes after them.", "structure": {"cell": {"a": 6.495, "c": 12.47}, "sites": [["Sc", "2c", "1/3", "2/3", 0.25], ["Cr", "2a", 0, 0, 0.25], ["Br", "12i", 0.0096, 0.3195, 0.1314]], "relaxed_in": "r²SCAN+U+rVV10 (U = 1 eV on Cr)", "starting_structure": "a calculated one, made by putting other elements into a structure from the Materials Project or the Crystallography Open Database and relaxing it with the learned potential PET-OMat"}, "values": {"electron_mass_mₑ": 20, "electron_masses_by_direction_mₑ": {"in the ab plane": 15, "along c": "over 50"}, "electron_density_of_states_mass_mₑ": 18, "effective_density_of_conduction_states_at_300_K_per_cm3": 2e+21, "conduction_bottom_at": "near k = (0.2, 0.2, 0.17)", "distance_to_the_next_conduction_band_of_its_spin_eV": 0.0, "hole_mass_mₑ": 7.2, "hole_masses_by_direction_mₑ": {"in the ab plane": 7.4, "along c": 6.8}, "hole_density_of_states_mass_mₑ": 9.7, "effective_density_of_valence_states_at_300_K_per_cm3": 7.5e+20, "valence_top_at": "Γ", "distance_to_the_next_valence_band_of_its_spin_eV": 0.0}, "ground_state": {"method": "r²SCAN+U+rVV10", "program": "dft", "energy_above_hull_meV_per_atom": 12, "magnetic_order": "antiferromagnetic", "kind_of_order_is_decided_in_this_method": false}, "notes_on_the_results": {"notes": ["Electrons, whose edge lies at a point near k = (0.2, 0.2, 0.17): 14.7 mₑ in the ab plane and 88 along c, with a harmonic mean of 20.4. Their density-of-states mass, with all bands and valleys, is 18.3 mₑ. At the edge's own wavevector, the next band of its spin lies 0.09 eV higher. Among the states within 0.1 eV of the edge, that vertical distance falls to zero.", "Two bands of one spin meet at the valence top, to within 5 meV.", "The remaining notes are on the crystal's structure and ground state.", "The magnetic order is undecided, since the lowest states are too close to rank with confidence.", "The gap depends on the order: in r²SCAN+U+rVV10 and on the same k-points, another state, with a net moment of 3.0 μB per formula unit, has a gap that is 0.10 eV narrower."], "on_the_method": {"known_error": "We have no test on magnets or on bands as narrow as its electrons' and holes', whose masses depend strongly on the functional and the U, and whose real carriers often hop as small polarons."}}, "run_times": {"this_property": ["r²SCAN+U+rVV10 single point with band energies, 6 runs (16 atoms, 108 k-points, spin-polarised): from 10 s (bands at 2 k-points) to 93 s (bands at 320 k-points) on 16 vCPUs (Intel Xeon), summing to 5.0 min.", "BoltzTraP2, band interpolation and Boltzmann transport (16 atoms, 22 bands, 169 irreducible k-points): 6 s on 4 vCPUs (Intel Xeon).", "Together these used 81 vCPU-minutes."]}}